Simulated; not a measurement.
{"formula": "KCu3S2", "space_group": "C2/m", "property": "relaxed structure and ground state", "method": {"name": "LDA", "program": "dft", "in_general": "The crystal is relaxed with density functional theory in a plane-wave PAW code, using LDA, the local density approximation, with spin. DFT starts from a learned potential's guess (PET-MAD or PET-OMat) where that lies near the starting structure, and from the starting structure too where the guess goes far. A few collinear magnetic orders are tried wherever a moment survives, and the relaxation keeps the starting symmetry unless such an order lowers it. All this is at 0 K, for perfectly ordered crystals, without zero-point energy, spin–orbit coupling, a Hubbard U or long-range dispersion forces.", "caveats": ["Its PAW files were made for PBE, and in tests two programs' LDA formation energies typically differed by 0.01 eV per atom, and by 0.02 in oxides."]}, "values": {"volume_Å3_per_atom": 16.39, "density_g_per_cm3": 4.96, "formation_energy_eV_per_atom": -0.53, "band_gap_eV": 0.47, "least_direct_gap_eV": 0.53, "magnetic_order": "none"}, "structure": {"cell": {"a": 14.171, "b": 3.772, "c": 7.995, "beta": 113.04}, "sites": [["K", "4i", 0.1356, 0, 0.0456], ["Cu", "4i", 0.0612, 0, 0.4074], ["Cu", "4i", 0.3111, 0, 0.5745], ["Cu", "4i", 0.407, 0, 0.3604], ["S", "4i", 0.1939, 0, 0.6897], ["S", "4i", 0.4785, 0, 0.7672]], "relaxed_in": "LDA", "starting_structure": "a measured one from the Crystallography Open Database", "before_relaxation": {"space_group": "C2/m", "cell": {"a": 14.773, "b": 3.946, "c": 8.182, "beta": 113.5}, "sites": [["K", "4i", 0.1346, 0, 0.0433], ["Cu", "4i", 0.0606, 0, 0.4021], ["Cu", "4i", 0.3116, 0, 0.5735], ["Cu", "4i", 0.4036, 0, 0.3564], ["S", "4i", 0.1953, 0, 0.6847], ["S", "4i", 0.4796, 0, 0.7605]]}}, "measured": ["Measured at an unlisted temperature: a = 14.773 Å, b = 3.946 Å, c = 8.182 Å and β = 113.50° (Zeitschrift für Naturforschung B 32, 11, 1977; COD 7221193). The relaxed volume is 10.1% smaller. In the measured cell, the relaxed fractional coordinates put every atom within 0.07 Å of its measured place."], "notes_on_the_results": {"notes": ["Relaxed KCu₃S₂: space group C2/m, 12 atoms in the primitive cell, 16.39 Å³ per atom, 4.96 g/cm³", "Neighbours: K has 7 S at 3.10 to 3.26 Å. Cu1 has 3 S (2 at 2.28 and 1 at 2.30 Å) and 7 Cu at 2.56 to 2.80 Å. Cu2 has 2 S at 2.19 and 2.27 Å (119° apart) and 5 Cu (2 at 2.52, 1 at 2.57 and 2 at 2.58 Å) [2 more S at 2.81 Å]. Cu3 has 3 S (1 at 2.23 and 2 at 2.31 Å) and 6 Cu at 2.56 to 2.80 Å [1 more S at 3.00 Å]. S1 has 4 Cu (1 at 2.19, 1 at 2.30 and 2 at 2.31 Å) and 3 K (2 at 3.14 and 1 at 3.26 Å). S2 has 4 Cu (1 at 2.23, 1 at 2.27 and 2 at 2.28 Å) and 4 K (2 at 3.10 and 2 at 3.21 Å) [SCu₄K₄ square antiprism]. The shortest K–Cu distance is 3.40 Å and K–K 3.62 Å.", "Formation energy: −0.530 eV per atom, from bcc K (space group Im-3m), fcc Cu (space group Fm-3m) and orthorhombic S₈ (space group Fddd).", "Magnetism: no moments survive from a start with parallel spins.", "Band gap (LDA): 0.47 eV, indirect, from the zone-boundary point k = (1, 0, −0.5) to Γ. The least direct gap is 0.53 eV, at Γ. Here k is in the reciprocal axes of the conventional cell."]}, "run_times": {"this_calculation": ["LDA single point, 3 runs (12 atoms): from 12 s (48 k-points, spin-polarised) to 24 s (288 k-points) on 4 vCPUs, summing to 52 s.", "LDA relaxation (12 atoms, 96 k-points, 6 steps): 20 s on 4 vCPUs (AMD EPYC).", "LDA single point with band energies (12 atoms, 108 k-points, bands at 183 k-points): 9 s on 16 vCPUs (AMD EPYC).", "LDA single point with band energies (12 atoms, 108 k-points, bands at 21 k-points): 15 s on 4 vCPUs (AMD EPYC).", "Together these used 8.2 vCPU-minutes."]}}